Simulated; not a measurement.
{"formula": "FeGe2", "space_group": "C2/m", "property": "altermagnetism and spin splitting", "method": {"name": "r²SCAN", "program": "dft", "known_error": "Its classing of a given order agreed with a second analysis for all 137 antiferromagnets in our tests, so it is as sure as the calculated order and structure."}, "notes": ["The remaining notes are on the crystal's structure and ground state.", "r²SCAN puts the magnetic metals Cr, Fe and Co too low in energy beside many of their compounds, so one that has been made can seem unstable, most of all where that element is among its competing phases.", "r²SCAN can give a metal moments that are too large, or that the real one lacks, and can choose the wrong order."], "caution": "The crystal's structure or ground state is in some doubt; see the notes after the results.", "values": {"is_altermagnet": false, "largest_spin_moment_within_a_sphere_μB": 1.69}, "measured": ["Measured on FeGe2 (I4/mcm): ordered moment 1 μB (for Fe, 4.2 K, approximate).", "Measured on FeGe2 (I4/mcm): ordered moment 1.2 μB (for Fe)."], "structure": {"cell": {"a": 8.659, "b": 3.275, "c": 7.21, "beta": 120.39}, "sites": [["Fe", "4i", 0.1509, 0, 0.1883], ["Ge", "4i", 0.1581, 0, 0.5495], ["Ge", "4i", 0.4034, 0, 0.1071]], "relaxed_in": "r²SCAN", "starting_structure": "a calculated one from the Alexandria database"}, "ground_state": {"method": "r²SCAN", "program": "dft", "energy_above_hull_meV_per_atom": 166, "magnetic_order": "antiferromagnetic"}, "notes_on_the_results": {"notes": ["In the calculated order, spins are parallel out to 3.27 Å, and opposed in half of the Fe–Fe pairs at 4.21 Å and in all at 4.25 Å. The real crystal's pattern can be another.", "It isn't an altermagnet, since a translation takes one spin's atoms to the other's, which makes the two spins' bands the same at every k-point. None of the orders that were searched is one.", "The remaining notes are on the crystal's structure and ground state.", "Another structure of this formula, one from the Materials Project in space group I4/mcm, lies 37 meV per atom below the crystal."]}}